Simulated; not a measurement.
{"formula": "PbTiO3", "space_group": "C2/c", "property": "Bader charges", "method": {"name": "r²SCAN, with Bader's analysis of the density", "program": "our DFT code", "known_error": "In our tests on over 100 crystals, our DFT code's and VASP's mean charges of an element differed by 0.01 e in the median, and by about 0.3 e at most, in perchlorates, where our DFT code's match a calculation with all the electrons."}, "notes": ["Sites are numbered by element in the order of the structure's list, and are given only where an element's atoms differ by 0.05 e or more.", "A Bader charge is not an oxidation state: in a salt it's usually smaller, and in an alloy it also counts how the atoms share the space.", "Our own script averages the atoms' charges, and gives any maximum of the density on a bond between two like atoms of a non-metal or metalloid to those atoms.", "The values leave out spin–orbit coupling.", "The remaining notes are on the crystal's structure and ground state.", "In a wide-gap oxide of Ti, V, Nb, Ta, Mo or W, the gap in r²SCAN is typically 0 to 15% below the measured edge of absorption, by our tests."], "caution": "The crystal's structure or ground state is in some doubt; see the notes after the results.", "structure": {"cell": {"a": 10.282, "b": 11.968, "c": 5.163, "beta": 88.39}, "sites": [["Pb", "8f", 0.1973, 0.1523, 0.2499], ["Ti", "4e", 0, 0.4304, 0.25], ["Ti", "4e", 0, 0.6977, 0.25], ["O", "8f", 0.0962, 0.4388, 0.9158], ["O", "8f", 0.102, 0.323, 0.4198], ["O", "8f", 0.1381, 0.2159, 0.8516]], "relaxed_in": "r²SCAN", "starting_structure": "a calculated one from the Alexandria database"}, "values": {"mean_charges_e": {"Pb": 1.38, "Ti": 2.31, "O": -1.23}, "charges_of_unlike_sites_e": {"Ti1": 2.34, "Ti2": 2.28, "O1": -1.27, "O2": -1.22, "O3": -1.2}, "mean_basin_volumes_Å3": {"Pb": 27.8, "Ti": 7.0, "O": 14.2}}, "ground_state": {"method": "r²SCAN", "program": "our DFT code", "energy_above_hull_meV_per_atom": 44, "magnetic_order": "none"}, "notes_on_the_results": {"notes": ["The basins leave out 3% of the cell, where the density is under 0.001 electrons per bohr³.", "The remaining notes are on the crystal's structure and ground state.", "The crystal's relaxation moved far from the starting structure.", "The crystal lies 44 meV per atom above another structure of this formula, a measured one (COD 2107521) in space group P4mm."]}, "run_times": {"this_property": ["Our DFT code, r²SCAN single point with Bader charges (20 atoms, 128 k-points): 14 s on 16 vCPUs (AMD EPYC)."]}}